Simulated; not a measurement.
{"formula": "MgPd", "space_group": "Pm-3m", "property": "surface energy and work function", "of": {"face": "(1 1 1)", "terminations": ["Pd, with Mg at 0.91 Å beneath it as cut", "Mg, with Pd at 0.91 Å beneath it as cut"]}, "method": {"name": "r²SCAN on a slab", "program": "dft", "known_error": "In our r²SCAN tests, work functions were 0.2 eV too low on average and up to 0.7 (37 faces of 16 crystals), and five elements' mean surface energies within 21% of measurement; compounds' are untested."}, "notes": ["The surface stress is rough: in our test on one face of a metal, it went from 0.8 to 1.9 N/m with the mesh and the thickness.", "The cut breaks 34.8 Mg–Pd (2.73 Å), 17.4 Mg–Mg (3.15 Å) and 17.4 Pd–Pd (3.15 Å) bonds per nm², for the two new faces together.", "The slab's two sides differ, so its energy and stress are their means, and any pair of numbers is in the order of the terminations.", "The slab is bare and stoichiometric. A learned potential (PET-OMat) chose its cut and starting positions, from which r²SCAN relaxed it, with its middle held. A reconstruction may have been missed, and no other thickness was tried."], "structure": {"cell": {"a": 3.155}, "sites": [["Mg", "1a", 0, 0, 0], ["Pd", "1b", 0.5, 0.5, 0.5]], "relaxed_in": "r²SCAN", "starting_structure": "a measured one from the Crystallography Open Database", "slab": {"atoms": 18, "thickness_A": 16.4, "surface_cell": {"a": 4.46, "b": 4.46, "gamma": 60.0}}}, "values": {"mean_surface_energy_J_per_m2": 1.46, "work_function_eV": [4.36, 3.39], "mean_tensile_surface_stress_averaged_over_directions_N_per_m": 1.0, "outer_atoms_move_out_from_slab_middle_A": [{"Pd": -0.28}, {"Mg": -0.06}]}, "ground_state": {"method": "r²SCAN", "program": "dft", "energy_above_hull_meV_per_atom": 0, "magnetic_order": "none"}, "notes_on_the_results": {"notes": ["Another cut of this face gives 1.41 J/m²."]}, "run_times": {"this_property": ["The learned potential PET-OMat, first guess at the structure, which DFT may not use (2 atoms): 9 s on 4 vCPUs (AMD EPYC).", "The learned potential PET-OMat, screening and relaxations of candidate slabs, 3 runs (at most 112 atoms): from 23 s (1 face) to 43 s (7 faces) on 16 vCPUs, summing to 89 s.", "r²SCAN relaxation in a fixed cell (14 atoms, 108 k-points, cell with vacuum, 4 steps): 28 s on 4 vCPUs (Intel Xeon 6975P-C).", "r²SCAN single point, 3 runs: from 15 s (2 atoms, 7,020 k-points) to 69 s (4 atoms, 3,276 k-points) on 4 vCPUs, summing to 2.0 min.", "r²SCAN relaxation in a fixed cell, 4 runs (cell with vacuum, 4 steps): from 8 s (10 atoms, 144 k-points) to 27 s (36 atoms, 45 k-points) on 16 vCPUs (AMD EPYC), summing to 58 s.", "r²SCAN single point, 4 runs: from 14 s (2 atoms, 6,804 k-points) to 56 s (2 atoms, 6,084 k-points) on 4 vCPUs (Intel Xeon), summing to 2.3 min.", "r²SCAN single point, 3 runs (cell with vacuum): from 9 s (18 atoms, 169 k-points) to 57 s (36 atoms, 91 k-points) on 16 vCPUs, summing to 82 s.", "Together these used 81 vCPU-minutes.", "These runs were for 5 cuts of its faces together."]}}